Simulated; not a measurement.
{"formula": "Sr3Sc4O9", "space_group": "R3", "property": "effective masses", "method": {"name": "r²SCAN without spin–orbit coupling or phonons, as the bare bands' conductivity masses, averaged over each edge's carriers at 300 K", "program": "The DFT code and BoltzTraP2 26.3.1"}, "notes": ["A carrier's mass is the harmonic mean over directions.", "The distance to the next band is the least at one k-point, among the states within 0.1 eV of the edge.", "Coordinates of k are in the reciprocal axes of the conventional cell.", "The remaining notes are on the crystal's structure and ground state.", "The gap in r²SCAN is typically 20 to 30% too narrow, by our tests."], "caution": "Some of these results are doubtful; see the notes after them.", "structure": {"cell": {"a": 5.671, "c": 23.602}, "sites": [["Sr", "3a", 0, 0, 0], ["Sr", "3a", 0, 0, 0.1686], ["Sr", "3a", 0, 0, 0.5773], ["Sc", "3a", 0, 0, 0.3029], ["Sc", "3a", 0, 0, 0.4276], ["Sc", "3a", 0, 0, 0.7415], ["Sc", "3a", 0, 0, 0.8669], ["O", "9b", 0.0126, 0.5732, 0.0293], ["O", "9b", 0.1068, 0.3347, 0.9182], ["O", "9b", 0.115, 0.7735, 0.4762]], "relaxed_in": "r²SCAN", "starting_structure": "a calculated one from the Alexandria database"}, "values": {"electron_mass_mₑ": 1.8, "electron_masses_by_direction_mₑ": {"in the ab plane": 2.0, "along c": 1.5}, "electron_density_of_states_mass_mₑ": 1.8, "effective_density_of_conduction_states_at_300_K_per_cm3": 6.1e+19, "conduction_bottom_at": "Γ", "distance_to_the_next_conduction_band_eV": 0.54, "hole_mass_mₑ": 6.0, "hole_masses_by_direction_mₑ": {"in the ab plane": 4.9, "along c": 12}, "hole_density_of_states_mass_mₑ": 6.5, "effective_density_of_valence_states_at_300_K_per_cm3": 4.2e+20, "valence_top_at": "zone-boundary point k = (0, 0, 1.5)", "distance_to_the_next_valence_band_eV": 0.03}, "ground_state": {"method": "r²SCAN", "program": "dft", "energy_above_hull_meV_per_atom": 39, "magnetic_order": "none"}, "notes_on_the_results": {"on_the_method": {"known_error": "We have no test on bands as narrow as its holes', whose masses depend strongly on the functional, and whose real carriers often hop as small polarons, while in our tests the electrons' masses of 12 semiconductors were 8% off HSE06's."}}, "run_times": {"this_property": ["r²SCAN single point with band energies (16 atoms, 49 k-points, bands at 46 k-points): 40 s on 4 vCPUs (AMD EPYC).", "r²SCAN single point with band energies, 4 runs (16 atoms, 49 k-points): from 8 s (bands at 90 k-points) to 28 s (bands at 320 k-points) on 16 vCPUs (AMD EPYC), summing to 76 s.", "BoltzTraP2, band interpolation and Boltzmann transport (16 atoms, 9 bands, 398 irreducible k-points): 7 s on 4 vCPUs (AMD EPYC).", "Together these used 23 vCPU-minutes."]}}